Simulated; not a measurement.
{"formula": "Ba2DyNbO6", "space_group": "Fm-3m", "property": "effective masses", "method": {"name": "r²SCAN without spin–orbit coupling or phonons, as the bare bands' conductivity masses, averaged over each edge's carriers at 300 K", "program": "Our DFT code and BoltzTraP2 26.3.1", "known_error": "We have no test with 4f electrons in the core, and in our tests against HSE06 with spin–orbit coupling, r²SCAN's mean masses were 8% off for the electrons of 12 semiconductors and 13% off for the holes of nine, which were mostly too light."}, "notes": ["The distance to the next band is the least at one k-point, among the states within 0.1 eV of the edge.", "Real 4f levels, which are left out, can lie within the gap, and then take the place of a band edge.", "The remaining notes are on the crystal's structure and ground state.", "Dy is calculated as trivalent, with its 4f electrons held in the core, so their moment and levels are left out. Its PAW file is pslibrary's, regenerated with an added f projector that was set by agreement with VASP.", "The gap in r²SCAN is usually too narrow, but the 4f levels that are left out, above all Pr's and Tb's, can really lie inside a wide gap, and make the real one narrower still."], "structure": {"cell": {"a": 8.461}, "sites": [["Ba", "8c", 0.25, 0.25, 0.25], ["Dy", "4a", 0, 0, 0], ["Nb", "4b", 0.5, 0.5, 0.5], ["O", "24e", 0.2642, 0, 0]], "relaxed_in": "r²SCAN", "starting_structure": "a calculated one from the Materials Project"}, "values": {"electron_mass_mₑ": 0.75, "electron_density_of_states_mass_mₑ": 5.1, "effective_density_of_conduction_states_at_300_K_per_cm3": 2.9e+20, "conduction_bottom_at": "Γ", "distance_to_the_next_conduction_band_eV": 0.0, "hole_mass_mₑ": 2.2, "hole_density_of_states_mass_mₑ": 7.3, "effective_density_of_valence_states_at_300_K_per_cm3": 4.9e+20, "valence_top_at": "Γ", "distance_to_the_next_valence_band_eV": 0.0}, "ground_state": {"method": "r²SCAN", "program": "our DFT code", "energy_above_hull_meV_per_atom": 0, "magnetic_order_without_4f_moments": "none"}, "notes_on_the_results": {"notes": ["Three bands meet at the conduction bottom.", "Three bands meet at the valence top."]}, "run_times": {"this_property": ["Our DFT code, r²SCAN single point with band energies, 4 runs (10 atoms, 4×4×4 k-mesh): from 5 s (bands at 1 k-point) to 17 s (bands at 104 k-points) on 4 vCPUs (AMD EPYC), summing to 44 s.", "Our DFT code, r²SCAN single point with band energies, 3 runs (10 atoms, 4×4×4 k-mesh): from 6 s (bands at 248 k-points) to 14 s (bands at 320 k-points) on 16 vCPUs (AMD EPYC), summing to 34 s.", "BoltzTraP2, band interpolation and Boltzmann transport (10 atoms, 9 bands, 433 irreducible k-points): 15 s on 4 vCPUs (AMD EPYC).", "Together these used 13 vCPU-minutes."]}}